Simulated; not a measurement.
{"material": "amorphous Sb₄₃Ge₂₄Se₂₆Te₇", "nominal_atomic_percent": {"Ge": 24.0, "Sb": 43.0, "Se": 26.0, "Te": 7.0}, "how_its_cells_were_made": "A learned potential (a NEP) cooled 6 melts of about 100 atoms (starting temperature 1200 K) at 0.7 K/ps, under 0.3 GPa, and another, PET-MAD, annealed them. VASP, in r²SCAN+rVV10 without spin, then relaxed each glass's atoms and volume at 0 K. The melts were cooled under a load, which was chosen to bring six trial glasses near their measured densities. So fast a quench leaves more disorder than a real glass has, and the composition may really crystallise or unmix.", "cells": 6, "density": {"method": "The volume that VASP's r²SCAN+rVV10 gave after the learned potential's quench.", "known_error": "It was about 4% under the measured density in 32 chalcogenide glasses and films.", "g_per_cm3": 5.55}, "thermal_conductivity": {"method": "Calculated by the harmonic theory of Allen and Feldman, in r²SCAN+rVV10 without spin, by our plane-wave PAW DFT code. That relaxed each cell's atoms again at its volume, to 0.003 eV/Å, and found its force constants by perturbation theory, at 300 eV and Γ. They were interpolated to 4×4×4 wavevectors. The long-ranged forces of the Born charges are left out in every cell, and the levels there are smeared by 0.05 eV. A mode's diffusivity sums its couplings to the others by the heat flux, and we gave that sum's delta function a Gaussian's standard deviation of 0.35 to 0.36 meV, which is four spacings of the lower half of the modes. The modes have Bose–Einstein statistics, and the structure is frozen at every temperature. Anharmonicity, the long free paths of sound waves, any electrons' heat and a film's interfaces are left out.", "known_error": "It usually reads low, and it failed its check on changes. For about 35 chalcogenide glasses and films at room temperature, it gave a median of about 0.75 of the measured value, and 0.6 to 1.15 for eight in ten. Most bulk selenides read about 0.7, as did Ge₂Sb₂Te₅, the best-measured film, while one laboratory's films and two Te-rich glasses mostly read high. It followed the changes among bulk Ge–Ga–Se glasses, but among like tellurides it did worse than assuming none. Other temperatures are unchecked, and many such glasses soften or crystallise below 600 K.", "numerical_tests": "In tests on about ten chalcogenide cells, another k-point moved the value at 300 K by up to 4%, and the recommended 500 eV by about 1% at most. Leaving out the Born charges' forces lowered it by 2 to 6%. VASP's force constants, with our own sum, gave 7% more in one cell. Twice the atoms moved GeSe₂'s by −1 ± 3%.", "at_300_k_w_per_m_k": 0.163, "its_standard_error_over_the_cells": 0.006, "by_cell_at_300_k_w_per_m_k": {"1": 0.152, "2": 0.161, "3": 0.17, "4": 0.149, "5": 0.187, "6": 0.156}, "thermal_diffusivity_at_300_k_mm2_per_s": 0.121, "by_temperature_w_per_m_k": {"100 K": 0.151, "150 K": 0.158, "200 K": 0.16, "250 K": 0.162, "300 K": 0.163, "400 K": 0.163, "500 K": 0.164, "600 K": 0.164}, "notes_on_the_results": {"cautions": ["Cell 1: Its response to a field was very uneven, or off by over 10% by the program's estimate, so it was run again without the field."]}}, "minimum_thermal_conductivity": {"method": "Cahill and Pohl's formula, for comparison, with the speeds of sound from Voigt's averages of VASP's r²SCAN+rVV10 elastic constants. For those a learned potential proposed how the ions follow a strain.", "known_error": "It reads high. For about 35 chalcogenides, the value at 300 K was a median 1.3 times the measured one, and 1.1 to 2.1 for eight in ten. Such cells' Young's moduli average about 14% under the measured ones, so the speeds are probably a little low.", "longitudinal_and_transverse_speeds_km_per_s": [2.64, 1.49], "at_300_k_w_per_m_k": 0.32, "at_high_temperature_w_per_m_k": 0.33}, "thermodynamics": {"method": "Our harmonic sums over the same r²SCAN+rVV10 modes of our DFT code, at constant volume.", "known_error": "They weren't checked against measurements. They leave out anharmonicity, expansion, the glass transition and the configurational entropy.", "heat_capacity_j_per_g_k": {"100 K": 0.191, "150 K": 0.22, "200 K": 0.232, "250 K": 0.239, "300 K": 0.242, "400 K": 0.246, "500 K": 0.248, "600 K": 0.249}, "vibrational_entropy_at_300_k_j_per_k_and_mole_of_atoms": 44.0, "zero_point_energy_mev_per_atom": 22.4}, "vibrations": {"method": "Our sums over the same harmonic r²SCAN+rVV10 modes and Allen–Feldman diffusivities of our DFT code, with the cells pooled. A participation ratio is 1 where all atoms share a mode's energy equally.", "known_error": "They weren't checked against measurements. In four cells of various glasses, VASP's wavenumbers agreed within about 5 cm⁻¹ (root mean square). So small a cell describes the lowest band poorly, and overstates a localised mode's participation ratio.", "columns": ["per cent of the modes", "their mean diffusivity in mm²/s", "per cent of the conductivity at 300 K", "their mean participation ratio at Γ"], "by_wavenumber_per_cm": {"0 to 20": [1.8, 0.607, 9.2, 0.38], "20 to 40": [8.8, 0.314, 23.7, 0.46], "40 to 60": [13.4, 0.224, 25.7, 0.49], "60 to 80": [13.3, 0.17, 19.2, 0.49], "80 to 100": [10.2, 0.112, 9.7, 0.39], "100 to 120": [6.2, 0.062, 3.3, 0.26], "120 to 140": [6.9, 0.042, 2.4, 0.21], "140 to 160": [9.5, 0.038, 3.0, 0.2], "160 to 180": [8.2, 0.028, 1.9, 0.15], "180 to 200": [5.5, 0.021, 0.9, 0.11], "200 to 220": [6.1, 0.014, 0.7, 0.09], "220 to 240": [3.9, 0.009, 0.3, 0.06], "240 to 260": [3.0, 0.004, 0.1, 0.05], "260 to 280": [2.4, 0.005, 0.1, 0.05], "280 to 300": [0.7, 0.001, 0.0, 0.03], "300 to 320": [0.2, 0.0, 0.0, 0.03]}}, "run_times": ["r²SCAN+rVV10 relaxation, perturbation theory with a field and Allen–Feldman sums in our DFT code (99 atoms): 1,004 s on 16 vCPUs (AMD EPYC).", "r²SCAN+rVV10 relaxation, perturbation theory and Allen–Feldman sums in our DFT code, 6 runs (99 to 101 atoms): 772 to 1,128 s each on 16 vCPUs (AMD EPYC)."]}